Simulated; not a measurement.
{"formula": "PbZrO4", "space_group": "I4_1md", "property": "Seebeck coefficient against doping and temperature", "of": {"carriers": "holes"}, "method": {"name": "Boltzmann equation at a constant relaxation time, on HSE06's bands with spin–orbit coupling, as our own script fitted them to its levels and r²SCAN's", "program": "The DFT code and BoltzTraP2 26.3.1", "known_error": "In our only tests with gaps over 1 eV in r²SCAN, on three oxides and TiCoSb, whose gaps reach 2.2 eV, it fell short of all 14 measured coefficients, typically by a third."}, "notes": ["BoltzTraP2 interpolated the bands from 75 k-points that symmetry leaves distinct, and misses further points near the edges by about 2 meV.", "Each mass is that of one parabolic band with as many holes and the same conductivity or Seebeck coefficient.", "The values without an axis are for grains of all orientations side by side.", "While one sign of carrier conducts, the coefficient depends on how the relaxation time changes with energy, and not on its length. The second set of values has scattering in proportion to the density of states, which in doped crystals missed measurements by more, nearly always falling short, and sometimes had the wrong sign.", "Doping only moves the Fermi level in the static crystal's bands, which is crude at 10²¹ per cm³. Phonon drag and polarons are left out, and whether the crystal can be so doped or so heated isn't calculated.", "The remaining notes are on the crystal's structure and ground state.", "The gap in r²SCAN is typically 20 to 30% too narrow, by our tests."], "caution": "Some of these results are doubtful; see the notes after them.", "structure": {"cell": {"a": 6.94, "c": 6.709}, "sites": [["Pb", "4a", 0, 0, 0], ["Zr", "4a", 0, 0, 0.4937], ["O", "8b", 0, 0.3033, 0.5061], ["O", "8b", 0, 0.3074, 0.9905]], "relaxed_in": "r²SCAN", "starting_structure": "a calculated one from the Alexandria database"}, "values": {"net_doping_per_cm3": [1e+18, 1e+19, 1e+20, 1e+21], "seebeck_coefficient_microvolt_per_K": {"300 K": [572, 374, 187, 56], "600 K": [673, 475, 282, 129], "900 K": [759, 561, 366, 199]}, "seebeck_coefficient_with_scattering_by_density_of_states_microvolt_per_K": {"300 K": [517, 321, 140, 9], "600 K": [605, 407, 213, 41], "900 K": [664, 466, 269, 87]}, "seebeck_coefficient_by_axis_microvolt_per_K": {"a": {"300 K": [572, 375, 188, 60], "600 K": [676, 478, 285, 131], "900 K": [760, 562, 368, 198]}, "c": {"300 K": [570, 373, 185, 46], "600 K": [667, 469, 275, 124], "900 K": [756, 558, 363, 200]}}, "conductivity_over_relaxation_time_1e18_per_ohm_m_s": {"300 K": [0.015, 0.15, 1.4, 12], "600 K": [0.013, 0.12, 1.2, 9.9], "900 K": [0.0098, 0.097, 0.96, 8.2]}, "conductivity_over_relaxation_time_by_axis_1e18_per_ohm_m_s": {"a": {"300 K": [0.015, 0.15, 1.4, 12], "600 K": [0.013, 0.13, 1.3, 10], "900 K": [0.01, 0.1, 0.99, 8.6]}, "c": {"300 K": [0.014, 0.14, 1.4, 10], "600 K": [0.012, 0.12, 1.2, 8.9], "900 K": [0.0091, 0.091, 0.89, 7.5]}}, "fermi_level_below_the_valence_band_top_eV": {"300 K": [-0.11, -0.05, 0.02, 0.17], "600 K": [-0.28, -0.16, -0.03, 0.14], "900 K": [-0.48, -0.3, -0.12, 0.09]}, "conductivity_mass_in_electron_masses": {"300 K": [1.9, 1.9, 2.0, 2.4], "600 K": [2.2, 2.3, 2.3, 2.9], "900 K": [2.9, 2.9, 2.9, 3.4]}, "seebeck_mass_in_electron_masses": {"300 K": [1.8, 1.8, 1.8, 1.9], "600 K": [2.0, 2.0, 2.0, 2.5], "900 K": [2.6, 2.6, 2.7, 3.2]}, "highest_power_factor_over_relaxation_time_1e10_W_per_m_K2_s": {"300 K": 5.3, "600 K": 16, "900 K": 32}, "doping_at_that_power_factor_per_cm3": {"300 K": 2e+20, "600 K": 1e+21, "900 K": 1e+21}, "seebeck_coefficient_at_that_power_factor_microvolt_per_K": {"300 K": 138, "600 K": 129, "900 K": 199}, "gap_of_these_bands_eV": 2.3}, "ground_state": {"method": "r²SCAN", "program": "dft", "energy_above_hull_meV_per_atom": 67, "magnetic_order": "none"}, "notes_on_the_results": {"notes": ["The bands are r²SCAN's, corrected by a fit to HSE06's own levels at 54 k-points. Near the edges the fit misses a point that is left out of it by about 9 meV, on average.", "The bands have a gap of 2.30 eV, against a gap of 1.34 eV in r²SCAN with spin–orbit coupling.", "Within 0.3 eV of their top, the valence bands have maxima at Γ (one valley).", "The highest power factor is sought among the dopings of 10¹⁷ to 10²¹ per cm³ that give the coefficient the carriers' own sign, and leave the Fermi level within 0.5 eV of the gap. At 600 and 900 K it is still rising at one of those limits.", "The remaining notes are on the crystal's structure and ground state.", "Another structure of this formula, one built by analogy with a form of ZrGeO₄, in space group I4_1/a, lies 20 meV per atom below the crystal."]}, "run_times": {"this_property": ["r²SCAN+SOC single point with band energies, 3 runs (12 atoms, 4×4×4 k-mesh): from 10 s (bands at 16 k-points) to 16 s (bands at 40 k-points) on 16 vCPUs (AMD EPYC), summing to 40 s.", "r²SCAN+SOC single point with band energies, 3 runs (12 atoms, 4×4×4 k-mesh): from 17 s (bands at 4 k-points) to 24 s (bands at 6 k-points) on 4 vCPUs (AMD EPYC), summing to 59 s.", "Gaussian-process model of a hybrid's correction to the bands, 4 runs: 1 to 3 s each on 4 vCPUs (AMD EPYC), summing to 7 s.", "HSE06+SOC single point with band energies, 3 runs (12 atoms, 3×3×3 k-mesh, light settings): from 91 s (bands at 15 k-points) to 1.8 min (bands at 18 k-points) on 16 vCPUs (AMD EPYC), summing to 4.9 min.", "BoltzTraP2, band interpolation and Boltzmann transport (12 atoms, 24 bands, 75 irreducible k-points): 9 s on 4 vCPUs (AMD EPYC).", "BoltzTraP2, band interpolation and search for valleys (12 atoms, 24 bands, 75 irreducible k-points): 3 s on 4 vCPUs (AMD EPYC).", "Together these used 94 vCPU-minutes."]}}